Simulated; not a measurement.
{"formula": "MnFeAs", "space_group": "P4/nmm", "property": "surface energy and work function", "of": {"face": "(1 0 0)", "termination": "half a plane of MnFeAs, with MnFeAs at 1.85 Å beneath it as cut"}, "method": {"name": "r²SCAN on a slab", "program": "dft", "known_error": "In our r²SCAN tests on four faces of Fe and Ni, work functions were 0.25 to 1.0 eV too low, and Fe's mean surface energy matched measurement; other magnets' are untested."}, "notes": ["The slab was started in the crystal's magnetic order, and no other was tried at the face.", "The surface stress is rough: in our test on one face of a metal, it went from 0.8 to 1.9 N/m with the mesh and the thickness.", "The moments are sizes, for each element's outermost atoms, however deep those lie. Each is within a sphere whose radius is about 0.4 of its atom's shortest bond, so a change in that bond at the face changes the value by that alone.", "The cut leaves half of one plane on each side, and a face that ends in a whole plane can have very different values.", "The cut breaks 16.8 Mn–As (2.65 to 2.66 Å), 12.6 Fe–As (2.51 to 2.53 Å), 12.6 Mn–Fe (2.85 to 2.91 Å) and 8.4 Fe–Fe (2.61 Å) bonds per nm², for the two new faces together.", "The slab is bare and stoichiometric. A learned potential (PET-OMat) chose its cut and starting positions, from which r²SCAN relaxed it. A reconstruction may have been missed, and no other thickness was tried.", "The remaining notes are on the crystal's structure and ground state.", "r²SCAN puts the magnetic metals Cr, Fe and Co too low in energy beside many of their compounds, so one that has been made can seem unstable, most of all where that element is among its competing phases.", "A non-collinear magnetic order, of which none was calculated, may be lower.", "In square sheets of Fe in tetrahedra, r²SCAN gives moments that are too large, and often a gap. Real crystals with such sheets are mostly metals, with smaller moments or, as in FeSe and LiFeAs, no magnetic order.", "r²SCAN can give a metal moments that are too large, or that the real one lacks, and can choose the wrong order.", "r²SCAN's large moments on Mn made several metals' volumes over 5% too large in our tests."], "caution": "The crystal's structure or ground state is in some doubt; see the notes after the results.", "values": {"surface_energy_J_per_m2": 1.32, "work_function_eV": 4.26, "tensile_surface_stress_averaged_over_directions_N_per_m": 0.0, "outer_atoms_move_out_from_slab_middle_A": {"Mn": -0.43, "Fe": -0.47, "As": 0.02}, "moment_within_spheres_of_topmost_atoms_μB": {"Mn": 3.84, "Fe": 2.93}, "their_moment_within_spheres_in_the_crystal_μB": {"Mn": 3.78, "Fe": 2.78}}, "structure": {"origin_choice": 2, "cell": {"a": 3.693, "c": 6.435}, "sites": [["Mn", "2c", 0.25, 0.25, 0.3435], ["Fe", "2a", 0.75, 0.25, 0], ["As", "2c", 0.25, 0.25, 0.7325]], "relaxed_in": "r²SCAN", "starting_structure": "a calculated one from the Materials Project", "slab": {"atoms": 36, "thickness_A": 11.1, "surface_cell": {"a": 7.39, "b": 7.42, "gamma": 60.1}}}, "ground_state": {"method": "r²SCAN", "program": "dft", "energy_above_hull_meV_per_atom": 4, "magnetic_order": "ferrimagnetic", "kind_of_order_is_decided_in_this_method": false}, "notes_on_the_results": {"notes": ["Another cut of this face gives 1.29 J/m², as the mean of its two sides.", "The remaining notes are on the crystal's structure and ground state.", "The magnetic order is undecided, since the lowest states are too close to rank with confidence.", "In its magnetic order, a distortion shifts atoms by up to 0.02 Å, which is averaged out in the structure that is given."]}, "run_times": {"this_property": ["The learned potential PET-OMat, first guess at the structure, which DFT may not use (6 atoms): 10 s on 4 vCPUs (Intel Xeon).", "The learned potential PET-OMat, screening and relaxations of candidate slabs, 3 runs (at most 96 atoms): from 70 s (1 face) to 2.2 min (12 faces) on 16 vCPUs, summing to 4.7 min.", "r²SCAN relaxation in a fixed cell, 5 runs (spin-polarised, cell with vacuum): from 22 s (12 atoms, 100 k-points, 5 steps) to 8.2 min (48 atoms, 21 k-points, 11 steps) on 16 vCPUs, summing to 14 min.", "r²SCAN single point, 10 runs (spin-polarised): from 17 s (6 atoms, 2,475 k-points) to 5.0 min (48 atoms, 55 k-points, cell with vacuum) on 16 vCPUs, summing to 15 min.", "Together these used 9.1 vCPU-hours.", "These runs were for 5 cuts of its faces together."]}}